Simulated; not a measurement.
{"formula": "La2MgCo9", "space_group": "R3m", "property": "electric field gradients and quadrupole couplings", "method": {"name": "r²SCAN", "program": "dft", "known_error": "In our tests on 74 crystals, none a known magnet or with a U, 83 quadrupole couplings lay typically 10% from the measured ones, but small ones can be far off, and in four salts with nearly degenerate d orbitals Fe's Mössbauer splittings were mostly 1.6 to 3 times too large."}, "notes": ["The gradients are for atoms at rest. Vzz is the tensor's principal value of largest size. A coupling is the size of eQVzz/h, for the isotope's tabulated quadrupole moment Q (Stone, IAEA, INDC(NDS)-0833, 2021). A site's number counts its element's sites in the structure's order.", "The gradients are those of the magnetic state, whose order, uneven filling of the orbitals or slight distortion can give a site a gradient or an asymmetry that the structure's symmetry forbids. Where it makes a site's atoms differ, the largest is given. An NQR line leaves out the hyperfine field of that order, which would split it.", "The remaining notes are on the crystal's structure and ground state.", "r²SCAN puts the magnetic metals Cr, Fe and Co too low in energy beside many of their compounds, so one that has been made can seem unstable, most of all where that element is among its competing phases.", "r²SCAN can give a metal moments that are too large, or that the real one lacks, and can choose the wrong order."], "caution": "Some of these results are doubtful; see the notes after them.", "values": {"sites": {"La1": {"Vzz_1e21_V_per_m2": 8.76, "asymmetry": 0.0, "isotope": "139La", "quadrupole_coupling_size_MHz": 43.6, "highest_NQR_line_MHz": 9.35}, "La2": {"Vzz_1e21_V_per_m2": 13.1, "asymmetry": 0.0, "isotope": "139La", "quadrupole_coupling_size_MHz": 65.3, "highest_NQR_line_MHz": 14.0}, "Mg": {"Vzz_1e21_V_per_m2": -0.05, "asymmetry": 0.0, "isotope": "25Mg", "quadrupole_coupling_size_MHz": 0.217, "highest_NQR_line_MHz": 0.065}, "Co1": {"Vzz_1e21_V_per_m2": -1.0, "asymmetry": 0.0, "Vzz_axis": "along c", "isotope": "59Co", "quadrupole_coupling_size_MHz": 10.1, "highest_NQR_line_MHz": 2.17}, "Co2": {"Vzz_1e21_V_per_m2": 0.87, "asymmetry": 0.0, "Vzz_axis": "along c", "isotope": "59Co", "quadrupole_coupling_size_MHz": 8.82, "highest_NQR_line_MHz": 1.89}, "Co3": {"Vzz_1e21_V_per_m2": -2.23, "asymmetry": 0.0, "Vzz_axis": "along c", "isotope": "59Co", "quadrupole_coupling_size_MHz": 22.7, "highest_NQR_line_MHz": 4.85}, "Co4": {"Vzz_1e21_V_per_m2": -4.03, "asymmetry": 0.91, "Vzz_axis": "at right angles to c", "isotope": "59Co", "quadrupole_coupling_size_MHz": 40.9, "highest_NQR_line_MHz": 7.98}, "Co5": {"Vzz_1e21_V_per_m2": -3.4, "asymmetry": 0.67, "Vzz_axis": "at right angles to c", "isotope": "59Co", "quadrupole_coupling_size_MHz": 34.5, "highest_NQR_line_MHz": 7.06}}}, "structure": {"cell": {"a": 5.138, "c": 23.593}, "sites": [["La", "3a", 0, 0, 0], ["La", "3a", 0, 0, 0.1466], ["Mg", "3a", 0, 0, 0.2864], ["Co", "3a", 0, 0, 0.4721], ["Co", "3a", 0, 0, 0.6448], ["Co", "3a", 0, 0, 0.8149], ["Co", "9b", 0.1623, 0.8377, 0.5593], ["Co", "9b", 0.1703, 0.8297, 0.3955]], "relaxed_in": "r²SCAN", "starting_structure": "a guess, made by putting other elements into another crystal's structure, and relaxing or resizing it with learned potentials"}, "ground_state": {"method": "r²SCAN", "program": "dft", "energy_above_hull_meV_per_atom": 100, "magnetic_order": "ferromagnetic"}, "notes_on_the_results": {"notes": ["By Löwdin's projections, Co3's d orbitals hold 7.76 electrons, and dxy + dx²−y² − (dxz + dyz)/2 − dz² is +0.17, with z along the axis of Vzz; Co4's d orbitals hold 7.77 electrons, and dxy + dx²−y² − (dxz + dyz)/2 − dz² is +0.07, with z along the axis of Vzz; Co5's d orbitals hold 7.82 electrons, and dxy + dx²−y² − (dxz + dyz)/2 − dz² is +0.12, with z along the axis of Vzz. These counts move charge from anions to cations, so they compare only between sites with like neighbours, and to about 0.03 electron. A positive imbalance makes Vzz more positive, but uneven p orbitals, which aren't counted, often outweigh it.", "At La1, La2 and Mg, a coarser mesh of k-points may change the gradient by up to a quarter, or by 0.04 × 10²¹ V/m² where it is small.", "Where the asymmetry is near 1, Vzz's sign and axis say little."]}, "run_times": {"this_property": ["r²SCAN single point with electric field gradients, 2 runs (12 atoms, spin-polarised): 48 s (500 k-points) and 98 s (1,323 k-points) on 16 vCPUs (AMD EPYC).", "r²SCAN single point (12 atoms, 784 k-points, spin-polarised): 2.5 min on 16 vCPUs (Intel Xeon).", "Together these used 79 vCPU-minutes."]}}